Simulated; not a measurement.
{"formula": "K2MnCr2Te6", "space_group": "C2/m", "property": "relaxed structure and formation energy", "method": {"name": "r²SCAN+rVV10", "program": "dft"}, "notes": ["A learned potential took the relaxation's first steps, and DFT finished it. No distortion of lower symmetry was looked for, except any that an order of spins or orbitals brings, so the crystal may be unstable against one.", "The values with spin–orbit coupling rest on a further run, with no atom moved and the spins started along c. All the others leave it out.", "The hull is built from a list of measured and predicted phases of these elements, in the same method. Most of those were relaxed by a learned potential and then loosely by DFT, which in a few left the potential's cell as it was.", "In our tests the cohesive energies of 22 transition metals missed by 0.4 eV per atom on average, and a compound carries its elements' errors in proportion.", "A label such as Te1 counts that element's sites, in the structure's order.", "Our list of phases has no other structure of this formula, so none was compared.", "r²SCAN+rVV10 can give a metal moments that are too large, or that the real one lacks, and can choose the wrong order."], "caution": "Some of these results are doubtful; see the notes after them.", "structure": {"cell": {"a": 6.949, "b": 12.037, "c": 8.453, "beta": 105.94}, "sites": [["K", "4g", 0, 0.1667, 0], ["Mn", "2c", 0, 0, 0.5], ["Cr", "4h", 0, 0.3322, 0.5], ["Te", "4i", 0.2729, 0, 0.3185], ["Te", "8j", 0.2279, 0.1646, 0.6816]], "relaxed_in": "r²SCAN+rVV10", "before_relaxation": {"source": "a calculated one from the Alexandria database", "space_group": "C2/m", "cell": {"a": 6.981, "b": 12.1, "c": 8.604, "beta": 105.68}, "sites": [["K", "4g", 0, 0.1662, 0], ["Mn", "2c", 0, 0, 0.5], ["Cr", "4h", 0, 0.3322, 0.5], ["Te", "4i", 0.2731, 0, 0.3237], ["Te", "8j", 0.2255, 0.165, 0.6767]]}}, "values": {"formation_energy_eV_per_atom": -0.685, "energy_above_hull_meV_per_atom": 27, "cohesive_energy_eV_per_atom": 3.21, "band_gap_eV": 0.0, "states_at_fermi_level_per_eV_per_atom": 0.21, "unenhanced_sommerfeld_coefficient_mJ_per_K2_per_mol_of_atoms": 0.49, "density_g_per_cm3": 4.9, "volume_Å3_per_atom": 30.9, "magnetic_order": "ferromagnetic", "kind_of_order_is_decided_in_this_method": false, "net_moment_μB_per_formula_unit": 9.0, "formation_energy_with_spin_orbit_eV_per_atom": -0.682, "band_gap_with_spin_orbit_eV": 0.0, "states_at_fermi_level_with_spin_orbit_per_eV_per_atom": 0.27, "dimensions_of_bonding": 3, "is_polar": false, "nearest_neighbours_Å": {"Mn–Te": 2.73, "Cr–Te": 2.74, "K–Te": 3.47}, "neighbours": {"K": "6 Te (2 at 3.47, 2 at 3.48 and 2 at 3.49 Å)", "Mn": "6 Te (4 at 2.73 and 2 at 2.75 Å) [MnTe₆ octahedron, angles 86 to 94°]", "Cr": "6 Te (2 at 2.74 and 4 at 2.76 Å) [CrTe₆ octahedron, angles 86 to 94°]", "Te1": "1 Mn at 2.75 Å, 2 Cr at 2.76 Å and 2 K at 3.47 Å", "Te2": "1 Mn at 2.73 Å, 2 Cr at 2.74 and 2.76 Å and 2 K at 3.48 and 3.49 Å"}, "shortest_distances_of_other_pairs_Å": {"Cr–Cr": 4.0, "Mn–Cr": 4.0}, "lowest_mixture_of_other_formulas": [{"formula": "KCr2Te4", "space_group": "Pmmn", "share_of_atoms": 0.636, "formation_energy_eV_per_atom": -0.637, "structure_is_by_analogy": true}, {"formula": "K2Mn3Te4", "space_group": "Ibam", "share_of_atoms": 0.273, "formation_energy_eV_per_atom": -0.887, "structure_is_by_analogy": true}, {"formula": "K2Te5", "space_group": "C2/m", "share_of_atoms": 0.053, "formation_energy_eV_per_atom": -0.619, "structure_is_by_analogy": true}, {"formula": "K2Te3", "space_group": "Pnma", "share_of_atoms": 0.038, "formation_energy_eV_per_atom": -0.858, "structure_is_from": "the Materials Project"}], "energy_above_that_mixture_meV_per_atom": 27}, "notes_on_the_results": {"notes": ["The states at the Fermi level are averaged over about 0.1 eV. Its bands overlap so little that this average may be what gives it most of them, so they and the Sommerfeld coefficient are only rough.", "Through its 6 Te, Mn shares edges with 6 Cr. Through its 6 Te, Cr shares edges with 3 Mn and 3 Cr. That count leaves out K.", "The formation energy is relative to bcc K, antiferromagnetic δ-Mn (lower in r²SCAN+rVV10 than its usual form), antiferromagnetic bcc Cr and trigonal Te.", "The magnetic order is undecided, since the lowest states are too close to rank with confidence.", "It has no gap, as the valence and conduction bands overlap, by at least 0.15 eV.", "With spin–orbit coupling it has no gap, as the valence and conduction bands, of both spins together, overlap by at least 0.22 eV. Without it there is none, as they overlap by at least 0.15 eV. The two overlaps come from different k-points, so a change in them needn't all be the coupling's."], "on_the_method": {"known_error": "On compounds with a large volume per atom in our tests, it missed measured formation enthalpies by 0.06 eV per atom and volumes by 1.7% on average. Its competing phases and elements may have used any of our builds. Put on one zero, their energies agreed within 0.13 meV per atom in nine of ten, but about one magnetic run in fifty ended in another state."}}, "run_times": {"relaxation_and_ground_state": ["The learned potential PET-OMat, first guess at the structure, which DFT may not use (11 atoms): 9 s on 4 vCPUs (AMD EPYC).", "r²SCAN+rVV10 single point (11 atoms, 30 k-points, spin-polarised): 16 s on 4 vCPUs (AMD EPYC).", "r²SCAN+rVV10 single point, 18 runs (spin-polarised): from 9 s (11 atoms, 100 k-points, light settings) to 66 s (44 atoms, 24 k-points, light settings) on 16 vCPUs, summing to 6.2 min.", "r²SCAN+rVV10 relaxation (11 atoms, 120 k-points, spin-polarised, 5 steps): 37 s on 16 vCPUs (Intel Xeon).", "r²SCAN+rVV10 single point with band energies, 5 runs (11 atoms, 294 k-points, spin-polarised): from 25 s (bands at 15 k-points) to 72 s (bands at 205 k-points) on 16 vCPUs, summing to 3.6 min.", "r²SCAN+rVV10 single point with density of states (11 atoms, 75 k-points, 600-point k-mesh for the density of states, spin-polarised): 30 s on 16 vCPUs (Intel Xeon).", "r²SCAN+rVV10+SOC single point with density of states (11 atoms, 75 k-points, 600-point k-mesh for the density of states): 77 s on 16 vCPUs (AMD EPYC).", "r²SCAN+rVV10+SOC single point with band energies (11 atoms, 75 k-points, bands at 15 k-points): 45 s on 16 vCPUs (Intel Xeon).", "Together these used 3.5 vCPU-hours."]}}